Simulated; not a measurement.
{"formula": "FeCoGa2", "space_group": "P4/mmm", "property": "magnetic ordering temperature, exchange couplings and magnons", "method": {"name": "r²SCAN linear response, with a classical Monte Carlo", "program": "The DFT code and UppASD 6.0.2"}, "notes": ["The spins are turned slightly, with all the electrons free to relax, and the energy is mapped on E = −Σ J e·e over pairs of unit vectors, so a positive J favours parallel spins.", "The Curie–Weiss temperature is much rougher than an ordering temperature, and can have the wrong sign where couplings compete.", "A coupling's neighbours are the number of such pairs that an atom of its first site has, on average.", "The remaining notes are on the crystal's structure and ground state.", "r²SCAN puts the magnetic metals Cr, Fe and Co too low in energy beside many of their compounds, so one that has been made can seem unstable, most of all where that element is among its competing phases.", "r²SCAN can give a metal moments that are too large, or that the real one lacks, and can choose the wrong order."], "caution": "Some of these results are doubtful; see the notes after them.", "values": {"neel_temperature_K": 371, "mean_field_temperature_K": 480, "curie_weiss_temperature_K": -655, "model_keeps_the_order": true, "magnon_bandwidth_meV": 330, "fastest_magnon_speed_km_per_s": 100, "slowest_magnon_speed_km_per_s": 35, "mean_spins_with_what_they_induce_μB": {"Fe": 2.23, "Co": 0.74}, "chief_couplings": [{"pair": "Fe–Fe", "distance_Å": 2.79, "neighbours": 4, "spins": "opposed", "J_meV": -4.4}, {"pair": "Fe–Fe", "distance_Å": 3.94, "neighbours": 4, "spins": "parallel", "J_meV": -5.2}, {"pair": "Fe–Fe", "distance_Å": 5.57, "neighbours": 4, "spins": "parallel", "J_meV": -11.3}, {"pair": "Fe–Fe", "distance_Å": 6.89, "neighbours": 8, "spins": "opposed", "J_meV": -5.8}, {"pair": "Co–Co", "distance_Å": 2.79, "neighbours": 4, "spins": "opposed", "J_meV": 4.9}, {"pair": "Co–Co", "distance_Å": 3.94, "neighbours": 4, "spins": "parallel", "J_meV": 0.17}, {"pair": "Fe–Co", "distance_Å": 3.15, "neighbours": 2, "spins": "parallel", "J_meV": 5.8}, {"pair": "Fe–Co", "distance_Å": 4.21, "neighbours": 8, "spins": "opposed", "J_meV": -13.8}]}, "structure": {"cell": {"a": 2.786, "c": 6.301}, "sites": [["Fe", "1a", 0, 0, 0], ["Co", "1b", 0, 0, 0.5], ["Ga", "2h", 0.5, 0.5, 0.2623]], "relaxed_in": "r²SCAN", "starting_structure": "a calculated one from the Alexandria database"}, "ground_state": {"method": "r²SCAN", "program": "dft", "energy_above_hull_meV_per_atom": 93, "magnetic_order": "antiferromagnetic", "kind_of_order_is_decided_in_this_method": false}, "notes_on_the_results": {"notes": ["The state that began with all its spins parallel has reversed spins on Co, and lies 1.4 meV per spin above this order in r²SCAN, which is far less than spins in those directions do in the model. So its spins don't follow the model, and none of these values can be relied on.", "In this calculation it is a metal.", "All of one atom's couplings add up to: Fe +140, Co +105 meV. In such a sum each counts as positive where it favours this order. The model fades them out between 12 and 24 Å, and each sum is of the faded ones, though the chief couplings are given whole. Couplings that aren't listed change these sums markedly. In the model, parallel spins lie 131 meV per spin above this order, with the structure held.", "In the model this order is stable against every small turn, so no spiral, canting or other order lies lower.", "Pairs with the small moments of Co carry 69% of the couplings. Such moments change their size as they turn, which the model leaves out, so the temperatures are rough. Couplings that oppose this order cancel 45% of those that favour it. The Monte Carlo's figure is sensitive to errors in that share.", "The magnons are from linear spin-wave theory without anisotropy. The higher magnons would be broadened by the electrons' spin flips.", "The response is on a k-mesh of 1,000 points, with a smearing of 0.1 eV.", "A metal's distant couplings converge slowly. In our test on 142 metals of up to 16 atoms, by the force theorem, a k-mesh 1.5 times as fine, with the couplings faded out by 36 Å, changed the mean-field temperature by a median 1%. It changed those stiffnesses and magnon speeds that we would give as values by a median 3%, and one in ten by over 14%, and it reversed the order's stability against small turns in 9 of the metals.", "The remaining notes are on the crystal's structure and ground state.", "Learned potentials relaxed some other structures of this formula and put them higher, and DFT didn't calculate them, so one may still be lower.", "The magnetic order is undecided, since the lowest states are too close to rank with confidence.", "Against the structure on which the magnetic orders were first compared, the lowest one's relaxation strains the crystal by up to 3.3% and shifts atoms by up to 0.05 Å."]}, "run_times": {"this_property": ["r²SCAN single point (8 atoms, 150 k-points, spin-polarised, light settings): 7 s on 4 vCPUs (AMD EPYC).", "r²SCAN single point with exchange couplings (8 atoms, 1,000 k-points, spin-polarised): 6.0 min on 8 vCPUs (Intel Xeon).", "UppASD, classical Heisenberg Monte Carlo temperature scan with the model's ground state and spin waves (4 spins and 4,796 couplings per cell, supercells of some thousands of spins): 11 min on 4 vCPUs (Intel Xeon).", "Together these used 91 vCPU-minutes."]}}